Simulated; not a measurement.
{"formula": "BaS2", "space_group": "I4/mcm", "property": "effective masses", "method": {"name": "r²SCAN+rVV10 without spin–orbit coupling or phonons, as the bare bands' conductivity masses, averaged over each edge's carriers at 300 K", "program": "The DFT code and BoltzTraP2 26.3.1", "known_error": "In our tests against HSE06 with spin–orbit coupling, r²SCAN's mean masses were 8% off for the electrons of 12 semiconductors and 13% off for the holes of nine, which were mostly too light."}, "notes": ["A carrier's mass is the harmonic mean over directions.", "The distance to the next band is the least at one k-point, among the states within 0.1 eV of the edge.", "Coordinates of k are in the reciprocal axes of the conventional cell.", "The remaining notes are on the crystal's structure and ground state.", "The gap in r²SCAN+rVV10 is typically 20 to 30% too narrow, by our tests."], "values": {"electron_mass_mₑ": 0.64, "electron_masses_by_direction_mₑ": {"in the ab plane": 0.66, "along c": 0.59}, "electron_density_of_states_mass_mₑ": 1.6, "effective_density_of_conduction_states_at_300_K_per_cm3": 5e+19, "conduction_bottom_at": "Γ", "distance_to_the_next_conduction_band_eV": 0.27, "hole_mass_mₑ": 0.63, "hole_masses_by_direction_mₑ": {"in the ab plane": 0.45, "along c": 3.1}, "hole_density_of_states_mass_mₑ": 0.81, "effective_density_of_valence_states_at_300_K_per_cm3": 1.8e+19, "valence_top_at": "zone-boundary point k = (0, 0, 1)", "distance_to_the_next_valence_band_eV": 0.84}, "structure": {"cell": {"a": 6.332, "c": 8.158}, "sites": [["Ba", "4a", 0, 0, 0.25], ["S", "8h", 0.1179, 0.6179, 0]], "relaxed_in": "r²SCAN+rVV10", "starting_structure": "a calculated one from the Alexandria database"}, "ground_state": {"method": "r²SCAN+rVV10", "program": "dft", "energy_above_hull_meV_per_atom": 25, "magnetic_order": "none"}, "notes_on_the_results": {"notes": ["The remaining notes are on the crystal's structure and ground state.", "Another structure of this formula, a measured one (COD 2106695) in space group C2/c, lies 19 meV per atom below the crystal."]}, "run_times": {"this_property": ["r²SCAN+rVV10 single point with band energies (6 atoms, 75 k-points, bands at 40 k-points): 6 s on 4 vCPUs (AMD EPYC).", "r²SCAN+rVV10 single point with band energies, 5 runs (6 atoms, 75 k-points): from 5 s (bands at 320 k-points) to 11 s (bands at 255 k-points) on 16 vCPUs (AMD EPYC), summing to 42 s.", "BoltzTraP2, band interpolation and Boltzmann transport (6 atoms, 3 bands, 714 irreducible k-points): 21 s on 4 vCPUs (Intel Xeon).", "Together these used 13 vCPU-minutes."]}}